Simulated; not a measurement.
{"material": "amorphous HfO₂", "defect": "interstitial H", "method": "These results are calculated by density functional theory, in the hybrid HSE06 unless a key names another functional. The film is modelled by 6 periodic cells, with no surface, which were chosen from 12 for a low energy and a wide gap. First the learned potential PET-MAD-S 1.6 quenched them from the melt at about 70 K/ps, with springs to keep hot anions from pairing. r²SCAN then aged each by keeping whichever of over 100 local disturbances lowered it, and r²SCAN+rVV10 relaxed it to zero stress. Plain r²SCAN then relaxed its atoms once more. Each site is a random hollow of a cell. The film only relaxes about the defect, and isn't melted or annealed with it, so an impurity that was there during growth may be bonded otherwise. The search can move the defect by a bond or more, and to another place at each charge. Our plane-wave PAW DFT code relaxed each charge at fixed volume and spin, first in r²SCAN (500 eV) from distorted starts and from the neighbouring charges' structures, and then in HSE06 (450 eV) from the best of those, at Γ. Spin–orbit coupling and zero-point motion are left out. Charged cells have Kumagai and Oba's correction, and vertical levels that of Gake et al., both in our own code, with the film's dielectric constants from perturbation theory in r²SCAN, at Γ in one to three of its cells.", "known_error": "In our tests, mostly on vacancies, H and main-group guests in oxides and nitrides, a site's thermodynamic level in HSE06 moved by 0.05 eV in VASP at the same structures (root mean square), by 0.2 in a cell four times as large, and by 0.2 with 60% more starts, which moved a mean of six sites by 0.1. Most hardly moved, and a few by 1 eV or more. Those starts moved HSE06's vertical levels by 0.4 eV, and formation energies in both HSE06 and r²SCAN by 0.2, apart from two sites in Si₃N₄. Where we compared them, HSE06's gaps of such cells lay from about 1.5 eV under measured ones (SiO₂ and AlN) to about 1 over (Nb₂O₅), so whether a level near an edge is in a real film's gap isn't settled.", "check_against_measurements": "In HSE06, eleven vertical levels in amorphous oxides were 0.9 eV from measured absorption, photoemission and detrapping energies (root mean square), which misses our bar of 0.6, though an absorption also has the attraction that these leave out. The error in a change was 1.2 eV, against 2.1 for predicting none. HSE06's thermodynamic levels in two silicate glasses failed against redox potentials in melts: under 80% of pairs were in order, and changes were worse than predicting none. A melt compensates each charge and these cells don't, and the errors follow the defect's charge, by about 1 eV for each unit.", "definitions": "A level is the Fermi level at which two relaxed charges are equal in energy, whatever barrier lies between them. A vertical level keeps the atoms of its first charge, and has no attraction between electron and hole. Each method's edges are its own highest filled and lowest empty levels of the same cell with nothing added. They can be tail states, and they and the film's own traps can lie on the miscoordinated atoms that a fast quench leaves. U is the level at which a charge gains an electron less that at which it loses one. It is given only at sites where every carrier is on or beside the defect, so its mean needn't be the difference of the mean levels. A carrier counts as spread if under about half of it lies in a sphere of 15 atoms' volume. So small a cell can't hold a shallow, hydrogen-like state. A state with no unpaired electron is spin-restricted. Each method has its own state of each charge, which is the lowest that it found, except that one with a spread carrier has to be 0.7 eV lower to count, and one with a carrier trapped elsewhere 0.5 eV. Charges that weren't tried can be lower, as the film itself can trap further carriers. A bond is any contact within 0.45 Å of the covalent radii's sum that no third atom bridges at over 80°. Formation energies have the Fermi level at the method's own valence edge, and exchange atoms with H₂ molecules. They leave out what the glass itself gained, where undoing the defect shows a gain. An atom's spin or share is that in its Voronoi cell.", "charges_tried": ["+1", "0", "−1"], "site": "1 of 12", "place_angstrom": [5.38, 4.33, 10.12], "the_host_cells_atoms_by_number_of_bonds_in_r2scan": {"Hf": {"6": 14, "7": 14, "8": 8}, "O": {"2": 1, "3": 41, "4": 29, "5": 1}}, "structure_before_relaxing_made_from_the_r2scan_host": {"lattice_angstrom": [[10.566, 0.143, -0.157], [0.142, 10.863, -0.103], [-0.16, -0.101, 11.085]], "positions_angstrom": {"Hf1": [2.83, 9.88, 4.2], "Hf2": [1.1, 7.46, 5.82], "Hf3": [1.39, 3.92, 6.67], "Hf4": [3.85, 0.9, 6.82], "Hf5": [7.63, 8.93, 0.02], "Hf6": [0.51, 0.97, 2.54], "Hf7": [5.43, 5.91, 0.82], "Hf8": [6.88, 2.79, 9.57], "Hf9": [0.2, 3.37, 9.79], "Hf10": [7.76, 5.95, 9.0], "Hf11": [4.7, 8.28, 9.58], "Hf12": [6.27, 1.46, 5.02], "Hf13": [2.4, 4.17, 1.29], "Hf14": [4.3, 10.54, 1.34], "Hf15": [9.91, 8.02, 3.05], "Hf16": [9.15, 10.54, 5.29], "Hf17": [3.37, 2.3, 9.87], "Hf18": [4.66, 7.24, 6.59], "Hf19": [7.89, 0.35, 2.36], "Hf20": [9.37, 0.56, 10.02], "Hf21": [6.86, 10.21, 8.13], "Hf22": [10.09, 8.23, 8.78], "Hf23": [8.76, 3.55, 6.16], "Hf24": [6.33, 8.5, 3.11], "Hf25": [0.06, 4.59, 3.46], "Hf26": [2.98, 2.38, 4.25], "Hf27": [1.3, 10.69, 7.79], "Hf28": [5.25, 2.62, 1.64], "Hf29": [8.43, 3.65, 1.19], "Hf30": [0.07, 6.25, 0.44], "Hf31": [7.87, 7.48, 5.91], "Hf32": [2.57, 5.91, 9.0], "Hf33": [5.49, 4.24, 6.86], "Hf34": [1.37, 9.25, 11.39], "Hf35": [6.95, 5.21, 3.91], "Hf36": [3.57, 5.76, 3.68], "O37": [3.37, 9.23, 10.92], "O38": [9.57, 8.49, 5.09], "O39": [4.22, 0.54, 4.81], "O40": [8.63, 4.25, 3.15], "O41": [2.27, 2.12, 6.36], "O42": [9.65, 5.28, 9.69], "O43": [1.65, 5.54, 2.61], "O44": [7.63, 1.1, 8.89], "O45": [7.4, 4.0, 7.93], "O46": [3.64, 5.94, 1.58], "O47": [0.39, 12.24, 8.94], "O48": [6.81, 3.52, 5.24], "O49": [5.11, 5.43, 5.17], "O50": [10.19, 3.73, 7.6], "O51": [8.99, 2.66, 10.37], "O52": [10.46, 3.65, 5.08], "O53": [4.62, 2.68, 5.79], "O54": [3.1, 7.26, 5.18], "O55": [4.35, 1.15, 11.2], "O56": [5.33, 8.9, 7.7], "O57": [0.48, 11.11, 0.58], "O58": [2.15, -0.59, 2.12], "O59": [1.9, 2.61, -0.04], "O60": [2.14, 3.74, 8.69], "O61": [1.23, 8.68, 4.12], "O62": [7.28, 10.46, 4.15], "O63": [7.04, 4.73, 10.56], "O64": [3.84, 1.41, 2.5], "O65": [6.16, 7.8, 1.01], "O66": [2.97, 0.69, 8.67], "O67": [1.38, 2.88, 2.81], "O68": [6.01, 9.84, 10.01], "O69": [10.43, 4.32, 0.96], "O70": [8.49, 10.78, 0.35], "O71": [8.93, 7.05, 7.67], "O72": [0.64, 8.7, 7.35], "O73": [0.51, 8.13, 1.46], "O74": [8.61, 9.6, 9.19], "O75": [5.5, 6.5, 3.01], "O76": [8.98, 7.48, 10.52], "O77": [10.68, 6.4, 4.44], "O78": [6.57, 1.85, 3.04], "O79": [4.28, 3.85, 0.23], "O80": [2.4, 4.37, 4.91], "O81": [1.57, 5.08, 10.73], "O82": [3.95, 5.31, 7.51], "O83": [3.97, 3.81, 2.96], "O84": [7.83, 7.12, 3.82], "O85": [8.25, 5.44, 5.61], "O86": [5.99, 8.08, 5.23], "O87": [9.84, 10.76, 3.3], "O88": [0.06, 11.17, 6.43], "O89": [6.11, -0.6, 1.78], "O90": [9.62, 6.34, 2.04], "O91": [6.39, 6.3, 7.3], "O92": [4.21, 6.37, 10.19], "O93": [3.28, 7.69, 8.19], "O94": [6.61, 7.43, 9.67], "O95": [6.91, 2.36, 0.45], "O96": [5.85, 0.65, 6.95], "O97": [9.22, 1.97, 2.02], "O98": [1.09, 7.4, 10.07], "O99": [8.2, 1.56, 5.74], "O100": [6.47, 4.42, 1.95], "O101": [8.0, 9.49, 6.66], "O102": [0.52, 9.84, 9.56], "O103": [8.29, 8.94, 2.13], "O104": [1.32, 5.94, 7.26], "O105": [1.69, 0.76, 4.18], "O106": [2.78, 10.13, 6.31], "O107": [4.37, 9.18, 3.05], "O108": [5.03, 2.86, 8.65], "H109": [5.38, 4.33, 10.12]}}, "gap_in_hse06_ev": 5.63, "gap_in_r2scan_ev": 4.49, "levels": [{"charges": "+1/0", "above_valence_edge_in_hse06_ev": 4.89, "below_conduction_edge_in_hse06_ev": 0.74, "above_valence_edge_in_r2scan_ev": 4.03}, {"charges": "0/−1", "above_valence_edge_in_hse06_ev": 2.04, "below_conduction_edge_in_hse06_ev": 3.59, "above_valence_edge_in_r2scan_ev": 1.23}, {"charges": "+1/−1", "above_valence_edge_in_hse06_ev": 3.47, "below_conduction_edge_in_hse06_ev": 2.17, "above_valence_edge_in_r2scan_ev": 2.63}], "vertical_levels": [{"from_charge": "−1", "to_charge": "0", "above_valence_edge_in_hse06_ev": 0.31, "below_conduction_edge_in_hse06_ev": 5.32}], "u_by_charge_in_hse06_ev": {"0": -2.86}, "states_in_hse06": [{"charge": "+1", "unpaired_electrons": 0, "carriers": "on or beside the defect", "lowest_of_the_charges_tried_at_fermi_levels": "below 3.47 eV", "formation_energy_in_hse06_ev": -2.59, "formation_energy_in_r2scan_ev": -1.76, "correction_included_in_hse06_ev": 0.11, "bonds_of_the_added_H": "O at 0.97 Å", "unpaired_electrons_tried_in_either_method": [0], "starts": {"HSE06": 2, "r²SCAN": 24}, "largest_force_ev_per_angstrom": 0.012, "relaxed_positions_of_atoms_that_moved_over_0.15_angstrom": {"Hf32": [2.4, 5.93, 8.93], "O92": [4.3, 6.23, 10.13], "H109": [4.8, 5.77, 9.44]}}, {"charge": "0", "unpaired_electrons": 1, "carriers": "on or beside the defect", "formation_energy_in_hse06_ev": 2.3, "formation_energy_in_r2scan_ev": 2.28, "bonds_of_the_added_H": "O at 1.00 Å", "atoms_with_most_spin": [{"atom": "H109", "spin": 0.21}, {"atom": "Hf10", "spin": 0.16, "from_the_added_atom_angstrom": 2.8, "bonds": "O at 2.01, O at 2.10, O at 2.14, O at 2.16, O at 2.21, O at 2.25, O at 2.60 Å"}, {"atom": "Hf33", "spin": 0.16, "from_the_added_atom_angstrom": 3.0, "bonds": "O at 2.00, O at 2.13, O at 2.14, O at 2.24, O at 2.25, O at 2.26, O at 2.34 Å"}], "other_minima": [{"uncorrected_energy_over_this_in_hse06_ev": 0.22, "unpaired_electrons": 1}], "unpaired_electrons_tried_in_either_method": [1], "starts": {"HSE06": 2, "r²SCAN": 17}, "largest_force_ev_per_angstrom": 0.024, "relaxed_positions_of_atoms_that_moved_over_0.15_angstrom": {"Hf32": [2.43, 5.93, 8.93], "O63": [7.17, 4.72, 10.69], "O92": [4.33, 6.17, 10.1], "H109": [4.94, 5.68, 9.48]}}, {"charge": "−1", "unpaired_electrons": 0, "lowest_of_the_charges_tried_at_fermi_levels": "above 3.47 eV", "formation_energy_in_hse06_ev": 4.34, "formation_energy_in_r2scan_ev": 3.51, "correction_included_in_hse06_ev": 0.06, "bonds_of_the_added_H": "Hf at 2.06, Hf at 2.10, Hf at 2.23 Å", "unpaired_electrons_tried_in_either_method": [0], "starts": {"HSE06": 1, "r²SCAN": 17}, "largest_force_ev_per_angstrom": 0.031, "relaxed_positions_of_atoms_that_moved_over_0.15_angstrom": {"Hf10": [7.66, 5.85, 8.96], "O45": [7.57, 3.86, 7.85], "O63": [7.26, 4.7, 10.7], "O108": [4.97, 2.61, 8.56], "H109": [5.85, 4.77, 8.92]}}]}